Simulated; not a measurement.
{"formula": "Na6CoBr6Cl2", "space_group": "R-3m", "property": "magnetic ground state among collinear orders", "method": {"name": "r²SCAN+U+rVV10 (U = 2.3 eV on Co)", "program": "dft", "known_error": "On oxides and halides with a U in our tests, it told rightly whether a magnet has a net moment or is an antiferromagnet in 158 of 184, missed measured ordered moments by 0.3 μB on average, and gave an order to 10 of 11 that really have none. Its competing phases and elements may have used any of our builds. Put on one zero, their energies agreed within 0.13 meV per atom in nine of ten, but about one magnetic run in fifty ended in another state."}, "notes": ["The moments are spins alone, and a site's is that within a sphere whose radius is about 0.4 of its atom's shortest bond.", "In our tests on five chlorides and bromides, the gap in r²SCAN with a U was up to 1.5 eV too narrow.", "With a U, an order of the d orbitals can distort a crystal far more than it really does."], "caution": "Some of these results are doubtful; see the notes after them.", "structure": {"cell": {"a": 8.14, "c": 19.834}, "sites": [["Na", "9d", 0.5, 0, 0.5], ["Na", "9e", 0.5, 0, 0], ["Co", "3a", 0, 0, 0], ["Br", "18h", 0.1535, 0.8465, 0.0765], ["Cl", "6c", 0, 0, 0.2499]], "relaxed_in": "r²SCAN+U+rVV10 (U = 2.3 eV on Co)", "starting_structure": "a calculated one, made by putting other elements into a structure from the Materials Project or the Crystallography Open Database and relaxing it with the learned potential PET-OMat"}, "values": {"magnetic_order": "antiferromagnetic", "kind_of_order_is_decided_in_this_method": true, "net_moment_μB_per_formula_unit": 0.0, "site_moments_μB": {"Co": [2.7, -2.7], "Br": [0.03, -0.03]}, "list_of_orders": [{"order": "the ground state's order (spins opposed in 2/3 of the Co–Co pairs at 8.11 Å)", "energy_meV_per_magnetic_atom": -1.1}, {"order": "spins opposed in all of the Co–Co pairs at 8.11 Å", "energy_meV_per_magnetic_atom": -0.8}, {"order": "spins opposed in 1/3 of the Co–Co pairs at 8.11 Å", "energy_meV_per_magnetic_atom": -0.8}, {"order": "parallel spins", "energy_meV_per_magnetic_atom": 0}]}, "ground_state": {"method": "r²SCAN+U+rVV10", "program": "dft", "energy_above_hull_meV_per_atom": 18}, "notes_on_the_results": {"notes": ["By their coarse meshes of k-points, the list's energies can be several meV off.", "The crystal's structure is within 0.1 Å of space group Fm-3m.", "The crystal's relaxation began in space group Fm-3m with 15 atoms in the primitive cell, and didn't keep that symmetry.", "Spins are opposed in 2/3 of the Co–Co pairs at 8.11 Å and in 2/3 at 8.14 Å. The spins form alternating (1 −1 2) layers, 5.7 Å apart. In the usual cubic axes of the undistorted crystal, they are (100) layers. With its spins parallel, the net moment is 3.00 μB per formula unit, which counts the spin outside the spheres too. The spins lie 8.1 Å or more apart and hardly couple, so they would be paramagnetic at all but the lowest temperatures.", "This is the lowest state found from five collinear starts. The list's distances and energies, per Co, are from rougher runs with fewer k-points, on the structure relaxed from parallel spins. With the full k-points, and relaxed only where that promised a gain, this state lies 1.1 meV per Co below parallel spins. Relaxing this order promised next to no gain, so its structure is the one to which the parallel start relaxed. The list leaves out the state without moments, which lies at +2507.", "The electrons with a U may settle in several states, and this is the lowest that a search found in this cell. The orbitals with a U have less symmetry than the starting structure, and the atoms were free to follow. A run that starts from free atoms' orbitals, with high parallel spins, ends instead in a metal. That lies 82 meV per atom above the lowest state that a search of the orbitals finds, with both on a starting guess that a learned potential had relaxed and DFT hadn't."]}}